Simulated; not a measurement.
{"formula": "Ge4TeSe3", "space_group": "R3m", "property": "point defect", "of": {"defect": "Se on Te's site"}, "method": {"name": "r²SCAN+rVV10 supercell at one k-point, searched from several starting structures in PBEsol, corrected for its size, and set against HSE06's band edges", "program": "VASP 6.6.1, with our DFT code for the band edges and the permittivity, and pydefect 0.10.1 for the correction", "known_error": "This sort of defect wasn't checked systematically, but donors' levels deeper than 0.1 eV were 0.4 eV from measured ones on average, and anion vacancies' 0.6 eV; formation energies were 0.5 eV off for Schottky and Frenkel pairs, nearly all in halides, and a like calculation of neutral oxygen vacancies was 0.8 eV off."}, "notes": ["An electron that might trap itself beside it wasn't sought. Only the nearest neighbours are listed, so longer bonds may be left out.", "The remaining notes are on the crystal's structure and ground state.", "The ground state's two gaps alone don't show whether spin–orbit coupling has inverted the bands.", "With spin–orbit coupling a gap in r²SCAN+rVV10 is usually too narrow, unless the bands are inverted, so it needn't be nearer the real one than the gap without."], "caution": "Some of these results are doubtful; see the notes after them.", "values": {"stable_charges": null, "transition_levels": null, "formation_energy_with_fermi_level_at_valence_band_top_eV": null, "formation_energy_with_fermi_level_in_mid_gap_eV": null}, "structure": {"cell": {"a": 7.955, "c": 10.702}, "sites": [["Ge", "3a", 0, 0, 0], ["Ge", "9b", 0.1599, 0.8401, 0.3338], ["Te", "3a", 0, 0, 0.5296], ["Se", "9b", 0.1672, 0.8328, 0.8763]], "relaxed_in": "r²SCAN+rVV10", "starting_structure": "an ordered model of a disordered alloy, made by putting other elements into a structure from the Materials Project or the Crystallography Open Database and relaxing it with the learned potential PET-OMat"}, "ground_state": {"method": "r²SCAN+rVV10", "program": "our DFT code", "energy_above_hull_meV_per_atom": 65, "magnetic_order": "none"}, "notes_on_the_results": {"notes": ["Charges from +2 to −2 were calculated, in a supercell of 48 atoms whose images lie 9.9 Å apart. There, at one mean-value k-point, away from Γ, VASP relaxed 39 defect structures with PBEsol, and then, with r²SCAN+rVV10, the best at each charge that the defect held. A relaxation stops, often at its first step in the second functional, once it is predicted to gain under 4 meV more in the first or 8 meV in the second, and that gain is counted. One that runs out of steps may have up to 50 meV left. The size correction (after Kumagai and Oba) uses a static permittivity of 30 to 68 by axis, from our DFT code's perturbation theory with r²SCAN. That functional gives this crystal a direct gap of only 0.25 eV, so the permittivity is a rough one, from a coarse k-mesh that avoids the points of high symmetry.", "The band edges are HSE06's, by our DFT code, 0.4 eV apart. Aligned by the mean electrostatic potential, HSE06's valence-band top lies 0.03 eV below r²SCAN+rVV10's, and its conduction-band bottom 0.11 eV above r²SCAN+rVV10's, whose gap is 0.22 eV with the supercell's settings. These values leave out spin–orbit coupling, which narrows the ground state's gap by 0.11 eV. Unless it is said below, a deep level stays put while those edges move, so its depth changes by that edge's shift.", "The defect's levels aren't settled, since at a charge of −2 the whole cell rearranged. Started from the same rearrangement, the perfect supercell gains nothing that matters in PBEsol, so the rearrangement is the defect's own, and reaches too far for this cell.", "The study goes on without counting those runs of the defect, so none of the numbers below is settled. The states that are counted give no level in the gap.", "At a charge of 0, it has 6 Ge at 2.55 to 3.15 Å, where Te had 6 Ge at 2.81 to 3.04 Å.", "Formation energy, not settled: −0.31 eV with the Fermi level in mid-gap (−0.31 eV at the valence-band top and −0.31 eV at the conduction-band bottom), under the conditions of growth that favour the defect most, with chemical potentials, counted from the elements at 0 K, of −0.42 eV for Se and −0.07 eV for Te, in equilibrium with solid GeSe from Alexandria. Where the energy is below zero, the defect would form until it had moved the Fermi level. These energies put the crystal 65 meV per atom above its competing phases of other formulas, so it is taken as level with them, which narrows the chemical potentials' range or fixes them.", "At a charge of −2 at least one starting structure didn't settle, or rearranged the whole cell, and is left out.", "These further numbers aren't settled. Another state at a charge of −2 isn't counted, since the whole cell rearranged. If it is counted, then by r²SCAN+rVV10's own states, at 0 and −2, (0/−2) lies 0.06 eV below the conduction-band bottom.", "The remaining notes are on the crystal's structure and ground state.", "In r²SCAN+rVV10, a gap as narrow as this crystal's is often half the real one, or less."]}, "run_times": {"this_property": ["Our DFT code, r²SCAN single point, 2 runs (8 atoms): 5 s (54 k-points) and 8 s (200 k-points) on 4 vCPUs (AMD EPYC).", "Our DFT code, r²SCAN single point with band energies, 5 runs (8 atoms): from 7 s (112 k-points, bands at 27 k-points) to 14 s (112 k-points, bands at 101 k-points) on 4 vCPUs (AMD EPYC), summing to 44 s.", "Our DFT code, HSE06 single point with band energies, 3 runs (8 atoms, 108 k-points, bands at 3 k-points): 64 to 75 s each on 16 vCPUs (AMD EPYC), summing to 3.5 min.", "Our DFT code, r²SCAN DFPT permittivity and Born charges with their ground state (8 atoms, 50 k-points): 2.8 min on 4 vCPUs (AMD EPYC).", "Our DFT code, r²SCAN DFPT Γ-point phonons with their ground state (8 atoms, 50 k-points): 23 s on 16 vCPUs (AMD EPYC).", "pydefect, finite-size charge corrections, 40 runs: 2 s each on 4 vCPUs, summing to 80 s.", "Its runs, timed or not, include those on the perfect crystal, and any on an element, but not those behind its hull of competing phases."]}}